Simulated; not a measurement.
{"formula": "Hf6CoP2", "space_group": "P-62m", "property": "Bader charges", "method": {"name": "r²SCAN, with Bader's analysis of the density", "program": "our DFT code", "known_error": "In our tests on over 100 crystals, our DFT code's and VASP's mean charges of an element differed by 0.01 e in the median, and by about 0.3 e at most, in perchlorates, where our DFT code's match a calculation with all the electrons."}, "notes": ["A Bader charge is not an oxidation state: in a salt it's usually smaller, and in an alloy it also counts how the atoms share the space.", "Our own script averages the atoms' charges, and gives any maximum of the density on a bond between two like atoms of a non-metal or metalloid to those atoms.", "Electrons between the atoms, as in an electride, count as an atom's unless the density has a maximum there.", "The values leave out spin–orbit coupling.", "The remaining notes are on the crystal's structure and ground state.", "r²SCAN puts the magnetic metals Cr, Fe and Co too low in energy beside many of their compounds, so one that has been made can seem unstable, most of all where that element is among its competing phases."], "structure": {"cell": {"a": 7.3, "c": 3.476}, "sites": [["Hf", "3f", 0.4127, 0, 0], ["Hf", "3g", 0.75, 0, 0.5], ["Co", "1a", 0, 0, 0], ["P", "2d", "1/3", "2/3", 0.5]], "relaxed_in": "r²SCAN", "starting_structure": "a calculated one from the Open Quantum Materials Database"}, "values": {"mean_charges_e": {"Hf": 1.01, "Co": -2.07, "P": -1.98}, "mean_basin_volumes_Å3": {"Hf": 16.2, "Co": 18.8, "P": 22.3}}, "ground_state": {"method": "r²SCAN", "program": "our DFT code", "energy_above_hull_meV_per_atom": 49, "magnetic_order": "none"}, "run_times": {"this_property": ["Our DFT code, r²SCAN single point with Bader charges (9 atoms, 686 k-points): 65 s on 4 vCPUs (AMD EPYC)."]}}